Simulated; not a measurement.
{"formula": "Cu3Co3S8", "space_group": "R-3m", "property": "plasma frequency and Fermi velocity", "method": {"name": "r²SCAN", "program": "The DFT code and BoltzTraP2 26.3.1", "known_error": "In our tests on 28 metals, its plasma frequencies missed the measured ones by 13% in the median and were mostly too high, most of all in the magnets Fe and FeSn, at 1.7 and 2.6 times the measured."}, "notes": ["BoltzTraP2 interpolated the bands from 111 irreducible k-points. The sums over the Fermi surface are at 300 K, without spin–orbit coupling. The plasma frequency is Drude's, unscreened. All electrons are taken to have one mean free path λ, which isn't calculated. Correlations that make electrons heavier are left out."], "structure": {"cell": {"a": 6.663, "c": 16.763}, "sites": [["Cu", "3a", 0, 0, 0], ["Cu", "6c", 0, 0, 0.3736], ["Co", "9d", 0.5, 0, 0.5], ["S", "6c", 0, 0, 0.2378], ["S", "18h", 0.1533, 0.8467, 0.0911]], "relaxed_in": "r²SCAN", "starting_structure": "a calculated one from the Alexandria database"}, "values": {"plasma_frequency_eV": 2.42, "rms_fermi_velocity_1e5_m_per_s": 2.59, "resistivity_times_mean_free_path_1e-16_ohm_m2": 22.2, "lowest_plasma_frequency_eV": 2.32, "highest_plasma_frequency_eV": 2.61, "resistivity_times_mean_free_path_along_best_axis_1e-16_ohm_m2": 19.8, "resistivity_times_mean_free_path_along_worst_axis_1e-16_ohm_m2": 23.7}, "ground_state": {"method": "r²SCAN", "program": "dft", "energy_above_hull_meV_per_atom": 35, "magnetic_order": "none"}, "notes_on_the_results": {"notes": ["The plasma frequency is 2.32 eV in the ab plane and 2.61 along c, with a root mean square of 2.42. On their own k-mesh, these sums have 0.51 states per eV and atom at the Fermi level.", "The resistivity times λ is 23.7 × 10⁻¹⁶ Ω m² in the ab plane and 19.8 along c, with a harmonic mean of 22.2."]}, "run_times": {"this_property": ["r²SCAN single point with band energies, 3 runs (14 atoms, 6×6×6 k-mesh): from 7 s (bands at 44 k-points) to 23 s (bands at 320 k-points) on 16 vCPUs (AMD EPYC), summing to 39 s.", "BoltzTraP2, band interpolation and Boltzmann transport, 2 runs (14 atoms, 5 bands): 3 s (44 irreducible k-points) and 3 s (111 irreducible k-points) on 4 vCPUs (AMD EPYC).", "Together these used 11 vCPU-minutes."]}}